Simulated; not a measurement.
{"material": "amorphous Pb₅₀Bi₃₀Te₂₀ oxide", "nominal_atomic_percent": {"Bi": 12.77, "O": 57.45, "Pb": 21.28, "Te": 8.51}, "how_its_cells_were_made": "The learned potential PET-MAD-S 1.6 cooled 6 melts of about 100 atoms (starting temperature 3900 to 4400 K) at 86 to 96 K/ps, with its pressure corrected to DFT's, to 45% of their starting temperature, and then to 300 K in a few ps. VASP, in r²SCAN+rVV10 without spin, then relaxed each glass's atoms and volume at 0 K. Springs kept the hot anions from pairing. So fast a quench leaves more disorder than a real glass has, and the composition may really crystallise or unmix.", "cell": "Number 2 of 6. One cell's values scatter about the glass's.", "atoms_in_the_cell": {"Bi": 14, "O": 59, "Pb": 22, "Te": 8}, "structure": {"method": "A learned potential's quench, last relaxed in r²SCAN+rVV10 by our DFT code.", "cubic_cell_side_angstrom": 12.907, "positions_angstrom": {"Bi": [[8.07, 1.13, 7.27], [2.74, 9.08, 1.05], [12.66, 10.66, 0.22], [5.75, 7.58, 8.49], [11.75, 2.84, 5.61], [9.34, 6.77, 8.03], [11.73, 12.35, 9.67], [9.55, 0.94, 3.91], [5.24, 6.8, 11.9], [2.09, 7.72, 10.63], [10.53, 2.97, 9.71], [6.57, 12.49, 4.03], [4.33, 2.34, 2.3], [2.59, 9.22, 7.24]], "O": [[12.67, 9.83, 2.77], [8.23, 12.18, 6.27], [3.98, 6.92, 10.03], [5.0, 3.0, 8.91], [2.81, 4.03, 6.7], [9.27, 0.72, 8.96], [8.32, 8.37, 9.63], [5.44, 5.55, 8.03], [6.34, 0.05, 8.61], [10.12, 12.61, 11.86], [2.66, 4.07, 1.83], [4.42, 10.49, 1.25], [11.82, 7.08, 7.88], [3.43, 1.17, 7.48], [9.44, 7.49, 12.14], [6.89, 8.94, 12.02], [2.82, 1.18, 1.49], [3.43, 8.59, 12.03], [12.03, 1.45, 10.23], [9.0, 2.6, 11.09], [7.39, 7.62, 7.07], [8.22, 6.79, 4.36], [12.18, 12.89, 0.89], [12.6, 2.76, 1.16], [4.61, 7.16, 1.5], [11.26, 12.51, 7.33], [7.0, 5.96, 0.86], [1.76, 6.9, 8.05], [7.41, 1.45, 4.17], [0.02, 4.76, 8.82], [3.46, 2.61, 4.19], [9.65, 2.0, 5.95], [4.39, 8.27, 7.04], [3.64, 11.09, 7.5], [2.25, 9.41, 9.37], [1.78, 11.03, 0.59], [9.03, 9.38, 4.97], [9.74, 5.54, 9.81], [10.67, 7.93, 3.21], [10.46, 2.83, 3.63], [0.67, 8.59, 12.77], [11.58, 4.04, 11.3], [0.69, 7.16, 2.73], [11.85, 0.78, 4.66], [5.05, 0.32, 2.82], [0.11, 11.21, 11.13], [0.87, 12.5, 8.87], [5.38, 12.55, 5.74], [3.59, 5.3, 12.35], [8.79, 4.93, 7.17], [0.29, 1.4, 6.63], [6.94, 8.54, 2.28], [6.71, 5.5, 10.84], [11.24, 11.05, 5.18], [0.27, 3.46, 4.01], [10.5, 5.4, 4.61], [0.82, 5.4, 0.07], [9.48, 0.66, 1.57], [2.2, 9.23, 4.14]], "Pb": [[11.69, 4.36, 2.52], [1.32, 1.81, 8.51], [6.93, 8.58, 5.14], [3.12, 12.57, 5.93], [2.27, 4.52, 4.51], [0.6, 3.19, 12.1], [0.68, 1.36, 2.52], [9.71, 10.6, 6.85], [3.1, 11.98, 2.42], [12.18, 7.22, 0.9], [4.56, 0.96, 9.47], [4.63, 2.83, 6.38], [2.21, 11.46, 10.4], [6.0, 11.14, 7.44], [11.78, 6.1, 10.49], [6.56, 10.33, 0.96], [8.48, 4.28, 5.1], [10.34, 10.28, 3.21], [8.16, 0.56, 10.87], [3.41, 4.78, 8.88], [8.62, 5.21, 12.02], [6.95, 4.16, 9.02]], "Te": [[6.25, 6.79, 2.33], [0.49, 8.58, 3.98], [12.52, 12.44, 5.96], [10.73, 1.01, 0.21], [10.0, 7.26, 4.82], [2.51, 5.69, 0.94], [0.3, 5.93, 7.38], [8.67, 8.99, 11.34]]}}, "density": {"method": "The volume that VASP's r²SCAN+rVV10 gave after the learned potential's quench.", "known_error": "It was 4% from the measured density (root mean square) in 45 oxide glasses and dense films.", "g_per_cm3": 7.3}, "thermal_conductivity": {"method": "Calculated by the harmonic theory of Allen and Feldman, in r²SCAN+rVV10 without spin, by our plane-wave PAW DFT code. That relaxed the cell's atoms again at its volume, to 0.003 eV/Å, and found its force constants by perturbation theory, at 500 eV and Γ. They were interpolated to 4×4×4 wavevectors, with the long-ranged forces of the Born charges. A mode's diffusivity sums its couplings to the others by the heat flux, and we gave that sum's delta function a Gaussian's standard deviation of 0.59 meV, which is four spacings of the lower half of the modes. The modes have Bose–Einstein statistics, and the structure is frozen at every temperature. Anharmonicity, the long free paths of sound waves, any electrons' heat and a film's interfaces are left out.", "known_error": "It usually reads low, and it failed its check on films. For about 55 bulk oxide glasses at room temperature, it gave a median 0.8 of the measured value, and 0.65 to 1.1 for eight in ten. About a quarter of those were measured as diffusivities, which we multiplied by our own heat capacities. For 19 oxide and nitride films the median was 0.8 too, but that range was 0.5 to 1.6, and it predicted the changes between one laboratory's films no better than assuming none. In–Zn and In–Ga–Zn oxides read 0.45 to 0.75, and no oxide of Hf or Zr could be checked. Other temperatures are nearly unchecked, and the cold values can be much lower still, as Si₃N₄'s was at 100 K.", "at_300_k_w_per_m_k": 0.301, "along_x_y_and_z_at_300_k_w_per_m_k": [0.318, 0.305, 0.279], "by_temperature_w_per_m_k": {"100 K": 0.188, "150 K": 0.232, "200 K": 0.264, "250 K": 0.286, "300 K": 0.301, "400 K": 0.318, "500 K": 0.328, "600 K": 0.334}}, "dielectric_response": {"method": "Perturbation theory in r²SCAN+rVV10 by our DFT code, on a shifted 2×2×2 mesh, with the ions' part from the harmonic modes at Γ. One soft mode can dominate that part in a cell.", "known_error": "These weren't themselves checked against measurements. In 356 oxide cells both constants were a median 2% above those of a method in VASP, whose static constant erred by about 25% against measured oxides. That one was 1.6 to 1.8 times too high for five of nine films with much La or Zr, and only 0.4 to 0.6 of the four highest measured constants, those of Nb₂O₅, SrTa₂O₆, LaLuO₃ and a bismuth borate.", "electronic_dielectric_constant": 4.66, "static_dielectric_constant": 19.1, "mean_born_charges_e": {"Bi": 3.8, "O": -2.36, "Pb": 2.76, "Te": 3.2}}, "run_times": ["r²SCAN+rVV10 relaxation, perturbation theory with a field and Allen–Feldman sums in our DFT code (103 atoms): 2,579 s on 16 vCPUs (AMD EPYC)."]}